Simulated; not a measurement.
{"material": "amorphous Si₆₀P₃₀Al₁₀ oxide", "nominal_atomic_percent": {"Al": 3.23, "O": 67.74, "P": 9.68, "Si": 19.35}, "how_its_cells_were_made": "The learned potential PET-MAD-S 1.6 cooled 6 melts of about 99 atoms (starting temperature 4100 to 4500 K) at 89 to 99 K/ps, with its pressure corrected to DFT's, to 45% of their starting temperature, and then to 300 K in a few ps. VASP, in r²SCAN+rVV10 without spin, then relaxed each glass's atoms and volume at 0 K. Springs kept the hot anions from pairing. So fast a quench leaves more disorder than a real glass has, and the composition may really crystallise or unmix.", "cell": "Number 6 of 6. One cell's values scatter about the glass's.", "atoms_in_the_cell": {"Al": 3, "O": 67, "P": 9, "Si": 20}, "structure": {"method": "A learned potential's quench, last relaxed in r²SCAN+rVV10 by our DFT code.", "cubic_cell_side_angstrom": 11.179, "positions_angstrom": {"Al": [[2.39, 3.68, 11.05], [8.08, 0.81, 3.1], [7.13, 5.22, 8.44]], "O": [[3.82, 4.39, 0.39], [10.46, 7.28, 2.57], [9.68, 1.87, 7.02], [2.25, 2.29, 1.02], [5.22, 0.22, 7.28], [4.09, 1.29, 2.45], [6.71, 9.45, 8.0], [2.88, 4.0, 7.56], [7.24, 8.52, 2.58], [2.36, 7.71, 9.07], [7.3, 10.53, 3.93], [8.59, 10.69, 6.44], [2.73, 1.4, 7.43], [9.03, 10.17, 8.91], [8.04, 3.91, 9.3], [3.42, 6.66, 1.23], [2.86, 7.7, 5.78], [7.22, 6.42, 9.68], [9.31, 9.07, 3.95], [9.46, 6.71, 5.03], [6.04, 0.11, 9.79], [11.18, 6.49, 9.15], [8.69, 0.51, 1.5], [3.63, 3.22, 4.12], [4.94, 2.8, 6.72], [4.22, 5.45, 3.16], [0.3, 7.15, 0.41], [4.01, 0.68, 0.1], [4.74, 8.63, 2.1], [6.23, 2.03, 0.4], [9.71, 5.16, 10.95], [10.5, 0.11, 10.67], [7.12, 2.23, 2.74], [9.04, 1.25, 4.48], [11.14, 0.98, 1.72], [0.54, 8.1, 4.69], [6.45, 8.48, 0.01], [9.21, 8.3, 0.56], [7.22, 1.73, 6.4], [4.28, 5.09, 5.61], [1.08, 4.73, 10.87], [3.25, 8.86, 0.12], [0.48, 1.07, 5.85], [0.05, 9.44, 1.47], [5.44, 4.92, 8.07], [6.11, 10.69, 1.26], [0.07, 0.3, 8.19], [4.71, 7.12, 9.87], [5.56, 3.91, 2.0], [0.68, 2.75, 7.78], [9.64, 2.49, 11.05], [7.67, 5.89, 6.86], [5.86, 6.11, 0.87], [2.69, 0.78, 4.55], [8.87, 8.22, 7.13], [1.99, 5.11, 4.4], [0.59, 10.69, 3.74], [2.23, 11.04, 1.6], [2.28, 8.57, 2.48], [1.62, 9.91, 6.0], [2.43, 2.68, 9.6], [0.65, 7.93, 7.09], [7.76, 3.87, 0.86], [4.22, 9.58, 8.96], [5.24, 1.15, 4.78], [0.25, 9.17, 9.37], [7.29, 8.15, 5.07]], "P": [[2.33, 2.64, 8.1], [3.09, 1.09, 1.28], [7.75, 9.09, 3.92], [6.66, 3.03, 1.53], [1.55, 8.32, 5.87], [3.41, 4.8, 4.31], [11.14, 1.48, 7.23], [3.32, 8.15, 1.56], [10.5, 8.08, 1.2]], "Si": [[1.41, 11.17, 5.03], [10.53, 10.48, 9.33], [9.91, 1.08, 0.64], [8.26, 9.62, 7.62], [8.78, 3.86, 10.72], [3.92, 1.66, 4.04], [0.69, 10.78, 2.14], [4.45, 4.29, 7.02], [5.66, 0.54, 0.09], [8.61, 1.07, 5.99], [4.54, 5.32, 1.48], [5.51, 10.42, 8.51], [6.12, 6.95, 10.68], [6.15, 9.07, 1.45], [10.29, 7.72, 4.1], [5.64, 1.45, 6.33], [8.28, 7.12, 6.09], [3.65, 8.3, 9.79], [11.15, 5.82, 10.64], [0.81, 7.81, 8.7]]}}, "density": {"method": "The volume that VASP's r²SCAN+rVV10 gave after the learned potential's quench.", "known_error": "It was 4% from the measured density (root mean square) in 45 oxide glasses and dense films.", "g_per_cm3": 2.37}, "thermal_conductivity": {"method": "Calculated by the harmonic theory of Allen and Feldman, in r²SCAN+rVV10 without spin, by our plane-wave PAW DFT code. That relaxed the cell's atoms again at its volume, to 0.003 eV/Å, and found its force constants by perturbation theory, at 500 eV and Γ. They were interpolated to 4×4×4 wavevectors, with the long-ranged forces of the Born charges. A mode's diffusivity sums its couplings to the others by the heat flux, and we gave that sum's delta function a Gaussian's standard deviation of 1.5 meV, which is four spacings of the lower half of the modes. The modes have Bose–Einstein statistics, and the structure is frozen at every temperature. Anharmonicity, the long free paths of sound waves, any electrons' heat and a film's interfaces are left out.", "known_error": "It usually reads low, and it failed its check on films. For about 55 bulk oxide glasses at room temperature, it gave a median 0.8 of the measured value, and 0.65 to 1.1 for eight in ten. About a quarter of those were measured as diffusivities, which we multiplied by our own heat capacities. For 19 oxide and nitride films the median was 0.8 too, but that range was 0.5 to 1.6, and it predicted the changes between one laboratory's films no better than assuming none. In–Zn and In–Ga–Zn oxides read 0.45 to 0.75, and no oxide of Hf or Zr could be checked. Other temperatures are nearly unchecked, and the cold values can be much lower still, as Si₃N₄'s was at 100 K.", "at_300_k_w_per_m_k": 0.855, "along_x_y_and_z_at_300_k_w_per_m_k": [0.806, 0.808, 0.95], "by_temperature_w_per_m_k": {"100 K": 0.425, "150 K": 0.587, "200 K": 0.703, "250 K": 0.789, "300 K": 0.855, "400 K": 0.947, "500 K": 1.01, "600 K": 1.05}}, "dielectric_response": {"method": "Perturbation theory in r²SCAN+rVV10 by our DFT code, on a shifted 2×2×2 mesh, with the ions' part from the harmonic modes at Γ. One soft mode can dominate that part in a cell.", "known_error": "These weren't themselves checked against measurements. In 356 oxide cells both constants were a median 2% above those of a method in VASP, whose static constant erred by about 25% against measured oxides. That one was 1.6 to 1.8 times too high for five of nine films with much La or Zr, and only 0.4 to 0.6 of the four highest measured constants, those of Nb₂O₅, SrTa₂O₆, LaLuO₃ and a bismuth borate.", "electronic_dielectric_constant": 2.23, "static_dielectric_constant": 4.26, "mean_born_charges_e": {"Al": 2.81, "O": -1.58, "P": 3.47, "Si": 3.32}}, "run_times": ["r²SCAN+rVV10 relaxation, perturbation theory with a field and Allen–Feldman sums in our DFT code (99 atoms): 409 s on 16 vCPUs (Intel Xeon)."]}